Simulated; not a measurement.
{"formula": "Ba2ZrTiO6", "space_group": "Fm-3m", "property": "lattice thermal conductivity", "of": {"temperature_K": 300}, "method": {"name": "the phonons' Boltzmann equation with three-phonon, four-phonon and isotope scattering, and wave-like tunnelling between branches, on forces from r²SCAN", "program": "The DFT code, phono3py 4.13 and FourPhonon 1.3, with our own scripts for the force constants", "known_error": "In our test of r²SCAN near 300 K on 44 crystals that are bonded in three dimensions, it lay typically 13% above single crystals' measured values and 50% above polycrystals', and one in ten was off by a factor of 2."}, "notes": ["Zr and Ti are ordered here on sites with like surroundings, over which a real sample may mix them at random. The conductivity is the ordered model's. Scattering by disorder is left out, so the disordered alloy's may be several times lower, above all where it mixes unlike masses.", "The conductivity is a mean over directions, for the perfect lattice as it is at 0 K, whether or not that survives to this temperature.", "The force constants were fitted to the forces in 52 randomly displaced supercells, with Born charges found by perturbation theory with r²SCAN.", "The strongest bonds set the cubic forces' share, which says little of a loosely held atom.", "The carriers' medians are weighted by the heat that each mode carries, and that of the free path needn't be the product of the other two. These medians follow whichever modes still carry the heat, so more scattering can raise them.", "Branches are counted from the lowest at each wavevector.", "The phonons' mesh has 729 wavevectors, and a listed mode's share of the heat is that of all its equivalent wavevectors together. The modes nearest Γ also stand for the longer waves that the mesh misses, so their shares, and those of the lowest frequencies, depend on the mesh.", "Tunnelling between branches is in the conductivity, and is left out of the shares of the heat and of the medians. Tunnelling isn't calculated again for any figure in grains, with one isotope or without four-phonon scattering.", "The grains' walls are taken to scatter every phonon.", "Wavevectors q are in the reciprocal axes of the conventional cell.", "The remaining notes are on the crystal's structure and ground state.", "The gap in r²SCAN is typically 20 to 30% too narrow, by our tests."], "structure": {"cell": {"a": 8.191}, "sites": [["Ba", "8c", 0.25, 0.25, 0.25], ["Zr", "4a", 0, 0, 0], ["Ti", "4b", 0.5, 0.5, 0.5], ["O", "24e", 0.2573, 0, 0]], "relaxed_in": "r²SCAN", "starting_structure": "a calculated one from the Open Quantum Materials Database"}, "values": {"conductivity_W_per_m_K": 6.0, "isotopically_pure_conductivity_W_per_m_K": 6.0, "conductivity_in_100_nm_grains_W_per_m_K": 4.9, "lattice_thermal_diffusivity_mm2_per_s": 2.4, "isochoric_heat_capacity_MJ_per_m3_K": 2.49, "heat_carriers": {"median_free_path_nm": 6.1, "median_speed_km_per_s": 3.4, "median_lifetime_ps": 2.6, "percent_of_heat_capacity_that_carries_half_the_heat": 4.7}, "frequency_below_which_heat_is_carried_cm-1": {"50%": 113, "90%": 276}, "percent_of_heat_by_frequency_cm-1": {"0 to 50": 16, "50 to 100": 31, "100 to 150": 7, "150 to 200": 22, "200 to 250": 11, "250 to 300": 5, "300 to 350": 3, "over 350": 4}, "percent_of_heat_by_branch": {"1": 14, "2": 17, "3": 16, "4": 1, "5": 1, "6": 2, "7 to 30": 49}, "modes_that_carry_the_most_heat": [{"branch": 3, "at": "q = (1/9, 1/9, 1/9)", "equivalent_wavevectors": 8, "frequency_cm-1": 54, "speed_km_per_s": 6.5, "lifetime_ps": 19, "percent_of_heat": 9.1}, {"branch": 1, "at": "q = (2/9, 0, 0)", "equivalent_wavevectors": 6, "frequency_cm-1": 36, "speed_km_per_s": 3.6, "lifetime_ps": 41, "percent_of_heat": 4.2}, {"branch": 2, "at": "q = (2/9, 0, 0)", "equivalent_wavevectors": 6, "frequency_cm-1": 36, "speed_km_per_s": 3.6, "lifetime_ps": 41, "percent_of_heat": 4.2}, {"branch": 2, "at": "q = (2/9, 2/9, 0)", "equivalent_wavevectors": 12, "frequency_cm-1": 49, "speed_km_per_s": 3.3, "lifetime_ps": 20, "percent_of_heat": 2.8}, {"branch": 1, "at": "q = (1/9, 1/9, 1/9)", "equivalent_wavevectors": 8, "frequency_cm-1": 31, "speed_km_per_s": 3.6, "lifetime_ps": 14, "percent_of_heat": 2.2}, {"branch": 2, "at": "q = (1/9, 1/9, 1/9)", "equivalent_wavevectors": 8, "frequency_cm-1": 31, "speed_km_per_s": 3.6, "lifetime_ps": 14, "percent_of_heat": 2.2}, {"branch": 3, "at": "q = (2/9, 2/9, 0)", "equivalent_wavevectors": 12, "frequency_cm-1": 82, "speed_km_per_s": 5.0, "lifetime_ps": 6.4, "percent_of_heat": 2.1}, {"branch": 2, "at": "q = (1/3, 1/9, 1/9)", "equivalent_wavevectors": 24, "frequency_cm-1": 56, "speed_km_per_s": 3.0, "lifetime_ps": 9.9, "percent_of_heat": 2.1}], "heat_capacity_weighted_anharmonic_linewidth_percent_of_frequency": 3.2, "cubic_forces_at_classical_thermal_displacements_percent_of_harmonic": 13, "four_phonon_percent_of_heat_carrying_phonons_scattering": 12, "tunnelling_percent_of_conductivity": 11}, "ground_state": {"method": "r²SCAN", "program": "dft", "energy_above_hull_meV_per_atom": 1, "magnetic_order": "none"}, "notes_on_the_results": {"notes": ["The conductivity would be 14% higher without four-phonon scattering, and 1% lower in the relaxation-time approximation.", "Our own correction for the longest sound waves, which phono3py's mesh samples poorly, gives 10% of the conductivity.", "A separate calculation of its harmonic spectrum, by frozen waves, found no imaginary mode at its own wavevectors."]}, "run_times": {"this_property": ["Drawing of randomly displaced supercells: 1 s on 4 vCPUs (AMD EPYC).", "r²SCAN single point, 34 runs: from 11 s (30 atoms, 9 k-points) to 26 s (40 atoms, 12 k-points) on 4 vCPUs (AMD EPYC), summing to 9.8 min.", "r²SCAN single point, 22 runs (50 atoms): from 7 s (2×2×2 k-mesh) to 12 s (9 k-points) on 16 vCPUs (AMD EPYC), summing to 3.4 min.", "r²SCAN DFPT permittivity and Born charges with their ground state (10 atoms, 5×5×5 k-mesh, 5×5×5 k-mesh for the density and further k-points of its own for the field's response): 17 s on 4 vCPUs (AMD EPYC).", "phono3py and FourPhonon, phonon Boltzmann transport with three-phonon scattering and randomly sampled four-phonon processes, after a fit of force constants to given forces (10 atoms, 729 three-phonon q-points): 44 s on 16 vCPUs (AMD EPYC).", "Together these used 1.8 vCPU-hours."]}}